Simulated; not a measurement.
{"property": "core-level binding energies and their shifts (XPS)", "surface": "bare TiN(100)", "species": "AcOH (acetic acid), adsorbed whole. 1 of its O is bonded to 1 Ti of the surface. It donates 1 hydrogen bond.", "structure_from": "r²SCAN+rVV10 in our DFT code relaxed it, after a search with a learned potential. It's the lowest structure found in which the adsorbate stays whole, and its reactions, which may lead lower, weren't searched for. In that functional it lies at -1.21 eV from the clean slab and the free adsorbate.", "series": ["Core levels after adsorption of the carboxylic acids, RCOOH, on bare TiN(100), changing the group R", "Core levels after adsorption of AcOH on the bare (100) faces of cubic nitrides and carbides, changing the compound", "Core levels after adsorption of AcOH on the metals, nitrides and oxides that meet in selective deposition, changing the surface"], "slab": "The slab was cut from the bulk crystal, with 4 atomic layers. The lowest 2 are held at the bulk's places. Here its cell has 52 Ti, 52 N, 2 C, 2 O and 4 H in all, on 1.16 nm², which makes 0.86 of the added species per nm².", "definition": "A binding energy is the energy that takes one electron out of that atom's core shell, with the other electrons relaxed and the nuclei held, as in the main line of an X-ray photoelectron spectrum (XPS). It counts from the Fermi level. For a shift from a gas, the clean face's work function is added. A shift is this line less the other, so that a positive one is a higher binding energy. Its initial-state part is the change in the depth of the shell's Kohn–Sham level without a hole, and its final-state part is the rest, which is negative where the hole is better screened. Satellites, multiplets and vibrations are left out.", "method": "Plane-wave PAW DFT in VASP 6.6.1, in r²SCAN, RPBE and PBEsol, all on that one structure, with a cutoff of 450 eV, real-space projectors, Gaussian smearing of 0.15 eV, a Γ-centred 3×3 mesh, and the Coulomb kernel cut off across the vacuum. The PAW files are Ti_sv, N_GW, C, O and H. Each energy is the difference of two self-consistent total energies, with and without the hole (ΔSCF). The hole is spherical and has no spin, and the rest of the core is frozen. The runs have no spin. The electron goes to the Fermi level. Our own classical correction, for a charge and its mirror image with the calculated dipole, takes out the repulsion of the hole's periodic images. Charges are Bader's, from critic2, and count the hole's own. They're only a rough guide to a shift, since a hole makes its atom's basin swell, and the border between two atoms of one element moves easily. So a species' gain of Bader electrons overstates what the hole draws from the slab, most of all where its atom is bonded to the surface. A bond here is a distance within about 0.4 Å of the sum of two covalent radii.", "scale": "The calculation gives only differences, so each functional is made to match one measured line of each element, which no shift depends on: O 1s at 539.9 eV in H2O gas (as given by Ozaki et al., 2016); C 1s at 290.84 eV in CH4 gas (as given by Wang and Chong, 2025); Ti 2p3/2 at 453.8 eV from the Fermi level in titanium (as given by the X-Ray Data Booklet); N 1s at 405.52 eV in NH3 gas (as given by Jana and Herbert, 2023).", "known_errors": "Our lab check was on faces of metals, clean and with atoms or small molecules. r²SCAN missed 19 measured shifts of the substrate's own top atoms by 0.07 eV on average, or 20% of their mean size (RPBE by 0.06 eV and PBEsol by 0.06 eV), and by 0.1 at most, and had the right sign in 15 of the 15 of 0.2 eV or more. It missed 34 binding energies by 0.20 eV on average, or 0.05% (RPBE by 0.26 eV and PBEsol by 0.27 eV), and by 0.7 at most. In a change of those from one species or surface to another it missed by 0.29 eV, or 23% of the changes' mean size. That met our own marks. It had no case like this one, with such a species on this sort of substrate, so these values' errors may be larger. The scale of Ti is set in a metallic crystal, and carries over to other materials less well. On such scales r²SCAN's binding energies of gases were off from measurements by -0.1 to +0.1 eV for Sn, -1.2 to -0.3 eV for Ti, -1.1 to -0.3 eV for Cr, +0.3 to +0.4 eV for Fe and +0.2 to +0.9 eV for Co (at most 0.3%), and no other element was tested. A distance between such a line and another element's has that error too, and shifts between like compounds should be surer. On the molecules by which we chose the PAW files, r²SCAN's shifts differed on average from those of all-electron PySCF, whose whole core relaxes, by 0.03 eV for O (2%; 8 molecules; 0.05 eV in the final-state part alone), 0.05 eV for C (1%; 10 molecules; 0.03 eV in the final-state part alone), 0.09 eV for Ti (3%; 3 molecules; 0.10 eV in the final-state part alone) and 0.04 eV for N (1%; 8 molecules; 0.02 eV in the final-state part alone). In tests on Al, Cu or Ru, a line moved by 0.02 eV on average and 0.07 at most with the holes twice as far apart, at the same coverage (6 holes, in PBEsol); by 0.01 eV on average and 0.02 at most with a finer k-mesh (6 holes, in PBEsol); by 0.04 eV on average and 0.14 at most with a cutoff of 600 eV and exact projectors (6 holes, in r²SCAN). At the top of a tall species the holes' distance moved one by 0.11 eV. No thicker slab of a metal was tested. No shift of a surface species from a free molecule was checked against measurements, and such a one also has the error of the face's vacuum level. The lines are for this coverage, and include the field of the species in the other cells. In three PBEsol tests outside metals, a quarter of the coverage moved a line by 0.14 to 0.37 eV, or 14 to 27% of the species' change to the vacuum level. A line also depends on its structure: bonds 0.02 Å shorter moved one molecule's Hf 4f by 0.22 eV.", "substrate": {"about": "Its own lines are of a hole in a supercell of 128 atoms of the bulk crystal, at the slab's calculated lattice. The scales' crystals have lattices of their own, so even a pure metal's line can differ a little from the one that sets its scale.", "binding_energy_eV": {"Ti 2p3/2": {"r²SCAN": 454.73, "RPBE": 454.75, "PBEsol": 454.76}, "N 1s": {"r²SCAN": 397.22, "RPBE": 397.22, "PBEsol": 397.43}}, "clean_face's_work_function_eV": {"r²SCAN": 2.71, "RPBE": 2.63, "PBEsol": 2.91}, "work_function_with_the_species_in_r²SCAN_eV": 2.34}, "lines": [{"line": "O 1s", "atom": "O1", "which_is": "O in AcOH, bonded to C, and to Ti of the surface", "atoms_like_it_with_itself": 1, "bond_lengths_ang": {"C": [1.24], "surface Ti": [2.18]}, "height_over_the_clean_face's_outermost_heavy_atom_ang": 2.1, "binding_energy_eV": {"r²SCAN": 532.73, "RPBE": 532.52, "PBEsol": 532.65}, "shifts": [{"from": "free AcOH's O bonded to C", "eV": {"r²SCAN": -2.75, "RPBE": -2.95, "PBEsol": -2.7}, "initial-state_part_in_r²SCAN_eV": 0.6, "final-state_part_in_r²SCAN_eV": -3.35}], "in_r²SCAN": {"bader_charge_without_and_with_the_hole_e": [-1.25, -0.77], "species'_gain_of_bader_electrons_with_the_hole": 0.77, "correction_for_the_hole's_images_already_included_eV": 0.0}}, {"line": "C 1s", "atom": "C2", "which_is": "C in AcOH, bonded to 2 O and C", "atoms_like_it_with_itself": 1, "bond_lengths_ang": {"O": [1.24, 1.31], "C": [1.49]}, "height_over_the_clean_face's_outermost_heavy_atom_ang": 3.0, "binding_energy_eV": {"r²SCAN": 287.74, "RPBE": 287.51, "PBEsol": 287.68}, "shifts": [{"from": "free AcOH's C bonded to 2 O and C", "eV": {"r²SCAN": -4.81, "RPBE": -4.83, "PBEsol": -4.58}, "initial-state_part_in_r²SCAN_eV": 0.34, "final-state_part_in_r²SCAN_eV": -5.15}], "in_r²SCAN": {"bader_charge_without_and_with_the_hole_e": [1.6, 0.32], "species'_gain_of_bader_electrons_with_the_hole": 1.11, "correction_for_the_hole's_images_already_included_eV": 0.0}}, {"line": "O 1s", "atom": "O3", "which_is": "O in AcOH, bonded to H and C", "atoms_like_it_with_itself": 1, "bond_lengths_ang": {"H": [1.06], "C": [1.31]}, "hydrogen_bonds": ["donated to N, 1.55 Å from the H"], "height_over_the_clean_face's_outermost_heavy_atom_ang": 2.6, "doubt": "With a hole in every cell the work function is under 2 eV, so the species probably draws too many electrons. In one such test, putting the holes twice as far apart cut those by 30%, and the line by 0.11 eV.", "binding_energy_eV": {"r²SCAN": 533.77, "RPBE": 533.6, "PBEsol": 533.63}, "shifts": [{"from": "free AcOH's O bonded to H and C", "eV": {"r²SCAN": -3.65, "RPBE": -3.79, "PBEsol": -3.61}, "initial-state_part_in_r²SCAN_eV": -0.31, "final-state_part_in_r²SCAN_eV": -3.34}], "in_r²SCAN": {"bader_charge_without_and_with_the_hole_e": [-1.26, -0.77], "species'_gain_of_bader_electrons_with_the_hole": 0.7, "correction_for_the_hole's_images_already_included_eV": -0.01}}, {"line": "C 1s", "atom": "C4", "which_is": "C in AcOH, bonded to 3 H and C", "atoms_like_it_with_itself": 1, "bond_lengths_ang": {"H": [1.09, 1.09, 1.09], "C": [1.49]}, "height_over_the_clean_face's_outermost_heavy_atom_ang": 4.4, "doubt": "With a hole in every cell the work function is under 2 eV, so the species probably draws too many electrons. In one such test, putting the holes twice as far apart cut those by 30%, and the line by 0.11 eV. The hole draws much of an electron from the slab, although it lies over 4 Å above the surface. That state may be weak in a spectrum, whose main line would then lie higher.", "binding_energy_eV": {"r²SCAN": 286.98, "RPBE": 286.7, "PBEsol": 286.77}, "shifts": [{"from": "free AcOH's C bonded to 3 H and C", "eV": {"r²SCAN": -1.89, "RPBE": -2.16, "PBEsol": -1.89}, "initial-state_part_in_r²SCAN_eV": 0.19, "final-state_part_in_r²SCAN_eV": -2.08}], "in_r²SCAN": {"bader_charge_without_and_with_the_hole_e": [0.04, -1.17], "species'_gain_of_bader_electrons_with_the_hole": 0.83, "correction_for_the_hole's_images_already_included_eV": -0.01}}, {"line": "Ti 2p3/2", "atom": "Ti5", "which_is": "surface Ti bonded to 5 N, and to O of the species", "atoms_like_it_with_itself": 1, "bond_lengths_ang": {"N": [2.09, 2.09, 2.13, 2.13, 2.17], "species O": [2.18]}, "height_over_the_clean_face's_outermost_heavy_atom_ang": -0.1, "binding_energy_eV": {"r²SCAN": 454.92, "RPBE": 454.91, "PBEsol": 454.91}, "shifts": [{"from": "the substrate's own line", "eV": {"r²SCAN": 0.19, "RPBE": 0.15, "PBEsol": 0.16}, "initial-state_part_in_r²SCAN_eV": 0.31, "final-state_part_in_r²SCAN_eV": -0.12}], "in_r²SCAN": {"bader_charge_without_and_with_the_hole_e": [1.89, 1.51], "correction_for_the_hole's_images_already_included_eV": 0.0}}], "agreement_of_the_functionals": {"shifts_whose_sign_they_agree_on": 5, "shifts_whose_sign_they_disagree_on": 0, "their_mean_span": "0.20 eV, or 7% of the shifts' mean size"}, "clean_face's_top_atoms'_binding_energies_in_r²SCAN_eV": ["Ti bonded to 5 N, 0.2 Å deep: 454.80", "Ti bonded to 6 N, 2.2 Å deep: 454.55"], "structure": {"about": "In Å, with z along the outward normal. The atoms with lines are numbered, and the rest of the species and the slab's nearest atoms follow.", "cell_ang": [[10.77, 0.0, 0.0], [0.0, 10.77, 0.0], [0.0, 0.0, 22.0]], "atoms": ["O1 0.00 0.00 0.00", "C2 0.89 0.18 0.84", "O3 2.13 0.43 0.52", "C4 0.61 0.12 2.31", "Ti5 0.10 0.02 -2.17", "H 1.20 -0.68 2.75", "H -0.45 -0.04 2.48", "H 0.94 1.05 2.78", "H 2.20 0.44 -0.54", "N 2.23 0.44 -2.09", "N 0.14 0.03 -4.26", "N -1.95 -0.39 -2.15", "N -0.28 2.11 -2.14", "N 0.56 -2.06 -2.14", "Ti 2.63 -1.67 -2.28", "Ti 1.79 2.54 -2.28", "Ti 4.32 0.86 -2.29", "Ti -1.91 -0.39 -4.28", "Ti 0.55 -2.03 -4.28", "Ti -0.27 2.08 -4.28", "Ti -2.35 1.69 -2.28", "Ti -1.52 -2.47 -2.28", "Ti 2.19 0.44 -4.26", "N 4.70 -1.22 -2.13", "N 3.87 2.93 -2.13"]}, "run_times": ["the ground state of a slab in VASP, in PBEsol and then RPBE and then r²SCAN (112 atoms): 2,397 s on 16 vCPUs (AMD EPYC).", "a core hole of a slab in VASP, in PBEsol and then RPBE and then r²SCAN, 5 runs (112 atoms): 2,599 to 4,212 s each on 16 vCPUs (AMD EPYC)."]}